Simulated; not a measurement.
{"formula": "ZnGa6Al", "space_group": "Amm2", "property": "relaxed structure and formation energy", "method": {"name": "r²SCAN", "program": "dft", "known_error": "On alloys and other crystals with few anions or none in our tests, it missed measured formation enthalpies by 0.05 eV per atom and volumes by 1.5% on average. Its competing phases and elements may have used any of our builds. Put on one zero, their energies agreed within 0.13 meV per atom in nine of ten, but about one magnetic run in fifty ended in another state."}, "notes": ["The hull is built from a list of measured and predicted phases of these elements, in the same method. Most of those were relaxed by a learned potential and then loosely by DFT, which in a few left the potential's cell as it was.", "The states at the Fermi level are averaged over about 0.1 eV.", "A label such as Ga1 counts that element's sites, in the structure's order.", "The formation energy is relative to hcp Zn, α-Ga and fcc Al.", "Our list of phases has no other structure of this formula, so none was compared."], "caution": "Some of these results are doubtful; see the notes after them.", "structure": {"cell": {"a": 3.138, "b": 5.602, "c": 15.979}, "sites": [["Zn", "2a", 0, 0, 0], ["Ga", "2b", 0.5, 0, 0.1332], ["Ga", "2b", 0.5, 0, 0.6388], ["Ga", "4d", 0, 0.2469, 0.2529], ["Ga", "4e", 0.5, 0.2534, 0.3898], ["Al", "2a", 0, 0, 0.5017]], "relaxed_in": "r²SCAN", "before_relaxation": {"source": "a calculated one from the Alexandria database", "space_group": "Amm2", "cell": {"a": 4.272, "b": 5.897, "c": 11.77}, "sites": [["Zn", "2a", 0, 0, 0], ["Ga", "2b", 0.5, 0, 0.1507], ["Ga", "2b", 0.5, 0, 0.6766], ["Ga", "4d", 0, 0.2401, 0.2661], ["Ga", "4e", 0.5, 0.2435, 0.4242], ["Al", "2a", 0, 0, 0.5247]]}}, "values": {"formation_energy_eV_per_atom": 0.084, "energy_above_hull_meV_per_atom": 84, "cohesive_energy_eV_per_atom": 2.68, "band_gap_eV": 0.0, "states_at_fermi_level_per_eV_per_atom": 0.3, "unenhanced_sommerfeld_coefficient_mJ_per_K2_per_mol_of_atoms": 0.71, "density_g_per_cm3": 6.04, "volume_Å3_per_atom": 17.56, "magnetic_order": "none", "dimensions_of_bonding": 3, "is_polar": true, "nearest_neighbours_Å": {"Zn–Ga": 2.64, "Ga–Al": 2.69, "Ga–Ga": 2.69}, "neighbours": {"Zn": "6 Ga (2 at 2.64 and 4 at 2.73 Å), 2 Al at 2.80 Å and 2 Zn at 3.14 Å", "Ga1": "2 Zn at 2.64 Å and 8 Ga (2 at 2.80, 4 at 2.83 and 2 at 3.14 Å)", "Ga2": "2 Al at 2.69 Å and 8 Ga (4 at 2.79, 2 at 2.80 and 2 at 3.14 Å)", "Ga3": "10 Ga at 2.69 to 3.14 Å", "Ga4": "6 Ga at 2.69 to 3.14 Å, 2 Zn at 2.73 Å and 2 Al at 2.77 Å", "Al": "6 Ga (2 at 2.69 and 4 at 2.77 Å), 2 Zn at 2.80 Å and 2 Al at 3.14 Å"}, "lowest_mixture_of_other_formulas": [{"formula": "Ga", "share_of_atoms": 0.75}, {"formula": "Al", "share_of_atoms": 0.125}, {"formula": "Zn", "share_of_atoms": 0.125}], "energy_above_that_mixture_meV_per_atom": 84}, "notes_on_the_results": {"notes": ["DFT reaches this structure both by itself and after a learned potential has taken the relaxation's first steps. No distortion of lower symmetry was looked for, except any that an order of spins or orbitals brings, so the crystal may be unstable against one.", "The crystal's relaxation moved far from the starting structure.", "No moments survive from a start with parallel spins."]}, "run_times": {"relaxation_and_ground_state": ["The learned potential PET-MAD, first guess at the structure, which DFT may not use (8 atoms): 12 s on 4 vCPUs (AMD EPYC).", "r²SCAN single point, 7 runs (8 atoms): from 9 s (216 k-points, light settings) to 21 s (594 k-points) on 4 vCPUs (AMD EPYC), summing to 1.7 min.", "r²SCAN relaxation, 6 runs (8 atoms): from 10 s (288 k-points, 5 steps) to 40 s (720 k-points, 16 steps) on 16 vCPUs (AMD EPYC), summing to 2.1 min.", "r²SCAN relaxation, 2 runs (8 atoms, 120 k-points): 10 s (2 steps) and 28 s (13 steps) on 4 vCPUs (AMD EPYC).", "r²SCAN single point with band energies (8 atoms, 336 k-points, bands at 270 k-points): 9 s on 16 vCPUs (AMD EPYC).", "Together these used 47 vCPU-minutes."]}}